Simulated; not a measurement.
{"formula": "Na4Ba3P4", "space_group": "Immm", "property": "effective masses", "method": {"name": "r²SCAN+rVV10 without spin–orbit coupling or phonons, as the bare bands' conductivity masses, averaged over each edge's carriers at 300 K", "program": "The DFT code and BoltzTraP2 26.3.1"}, "notes": ["A carrier's mass is the harmonic mean over directions.", "The distance to the next band is the least at one k-point, among the states within 0.1 eV of the edge.", "Coordinates of k are in the reciprocal axes of the conventional cell."], "caution": "Some of these results are doubtful; see the notes after them.", "values": {"electron_mass_mₑ": 0.55, "electron_masses_by_direction_mₑ": {"along b": 0.27, "along a": 0.58, "along c": 36}, "electron_density_of_states_mass_mₑ": 1.6, "effective_density_of_conduction_states_at_300_K_per_cm3": 4.9e+19, "conduction_bottom_at": "zone-boundary point k = (0, 0.5, 0.5)", "distance_to_the_next_conduction_band_eV": 0.88, "hole_mass_mₑ": 0.67, "hole_masses_by_direction_mₑ": {"along b": 0.35, "along a": 0.76, "along c": 3.1}, "hole_density_of_states_mass_mₑ": 0.94, "effective_density_of_valence_states_at_300_K_per_cm3": 2.3e+19, "valence_top_at": "zone-boundary point k = (0, 0, 1)", "distance_to_the_next_valence_band_eV": 0.05}, "structure": {"cell": {"a": 4.813, "b": 7.409, "c": 15.85}, "sites": [["Na", "8l", 0, 0.2987, 0.3246], ["Ba", "2a", 0, 0, 0], ["Ba", "4j", 0.5, 0, 0.373], ["P", "4h", 0, 0.1534, 0.5], ["P", "4i", 0, 0, 0.2077]], "relaxed_in": "r²SCAN+rVV10", "starting_structure": "a calculated one from the Open Quantum Materials Database"}, "ground_state": {"method": "r²SCAN+rVV10", "program": "dft", "energy_above_hull_meV_per_atom": 0, "magnetic_order": "none"}, "notes_on_the_results": {"notes": ["The gap of these bands, 0.50 eV, is well under HSE06's with spin–orbit coupling, 0.91, so a light band's mass is probably too light.", "The remaining notes are on the crystal's structure and ground state.", "In r²SCAN+rVV10, a gap as narrow as this crystal's is often half the real one, or less."], "on_the_method": {"known_error": "These bands' gap is far from HSE06's, which our tests don't cover, and a light band's mass can then be off by a factor of two or more."}}, "run_times": {"this_property": ["r²SCAN+rVV10 single point with band energies, 6 runs (11 atoms, 96 k-points): from 5 s (bands at 42 k-points) to 14 s (bands at 250 k-points) on 16 vCPUs (AMD EPYC), summing to 56 s.", "BoltzTraP2, band interpolation and Boltzmann transport (11 atoms, 5 bands, 650 irreducible k-points): 20 s on 4 vCPUs (Intel Xeon).", "Together these used 16 vCPU-minutes."]}}